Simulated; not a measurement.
{"formula": "Ba2LaNbO6", "space_group": "C2/m", "property": "dielectric response", "method": {"name": "r²SCAN perturbation theory, at 0 K", "program": "dft", "known_error": "In our tests against measurements, in r²SCAN, electronic permittivities under 5, in transition metals' compounds, were typically 10% off (4 crystals), and static ones over 40 were from 6 to 130% too high, the largest worst (8, mostly measured at room temperature)."}, "notes": ["The indices and the reflectance, at normal incidence, hold well below the gap and above the vibrations, and the polarisability is by Clausius and Mossotti's relation. A single permittivity is a mean over directions, and the single index and the reflectance follow from the mean electronic permittivity. The principal indices are listed lowest first, and the birefringence is their spread.", "Tensors have x along a and y in the plane of a and b, and a Born tensor is that of the atom at its site's listed position, with a row for each direction of the field. An element's sites are numbered in the structure's order.", "The listed frequencies are harmonic, at Γ and transverse, with each degenerate set given once. Stability away from Γ wasn't calculated.", "The remaining notes are on the crystal's structure and ground state.", "In a wide-gap oxide of Ti, V, Nb, Ta, Mo or W, the gap in r²SCAN is typically 0 to 15% below the measured edge of absorption, by our tests."], "caution": "Some of these results are doubtful; see the notes after them.", "values": {"static_permittivity": 47.8, "electronic_permittivity": 4.49, "ionic_permittivity": 43.3, "refractive_index": 2.12, "principal_refractive_indices": [2.112, 2.114, 2.13], "birefringence": 0.018, "reflectance_below_the_gap": 0.129, "electronic_polarisability_Å3_per_formula_unit": 20.8, "static_permittivity_tensor": [[45.1, 0, 3.9], [0, 61.4, 0], [3.9, 0, 36.8]], "electronic_permittivity_tensor": [[4.48, 0, -0.03], [0, 4.46, 0], [-0.03, 0, 4.52]], "born_charges_e": [{"site": "Ba", "mean": 2.69, "tensor": [[2.65, 0, -0.07], [0, 2.67, 0], [-0.15, 0, 2.75]]}, {"site": "La", "mean": 4.87, "tensor": [[4.8, 0, -0.4], [0, 4.72, 0], [0.35, 0, 5.1]]}, {"site": "Nb", "mean": 7.04, "tensor": [[7.16, 0, 0.13], [0, 7.0, 0], [-0.06, 0, 6.96]]}, {"site": "O1", "mean": -2.88, "tensor": [[-3.56, 0, -1.36], [0, -1.77, 0], [-1.42, 0, -3.33]]}, {"site": "O2", "mean": -2.88, "tensor": [[-2.54, 0.99, 0.78], [0.97, -3.38, -1.11], [0.71, -1.06, -2.72]]}], "infrared_active_frequencies_cm-1": [84, 108, 126, 141, 141, 161, 164, 196, 245, 285, 291, 298, 441, 444, 461], "permittivity_that_each_adds": [12.2, 5.57, 0.86, 6.18, 3.28, 7.15, 1.0, 0.62, 0.28, 1.01, 1.29, 1.46, 0.79, 0.91, 0.71], "other_optical_frequencies_cm-1": [64, 65, 98, 106, 109, 204, 356, 360, 379, 489, 493, 763], "highest_polar_longitudinal_frequency_cm-1": 664}, "structure": {"cell": {"a": 10.529, "b": 6.092, "c": 6.171, "beta": 125.13}, "sites": [["Ba", "4i", 0.2478, 0, 0.7407], ["La", "2a", 0, 0, 0], ["Nb", "2d", 0, 0.5, 0.5], ["O", "4i", 0.2738, 0, 0.2012], ["O", "8j", 0.0402, 0.2687, 0.3152]], "relaxed_in": "r²SCAN", "starting_structure": "a measured one from the Crystallography Open Database"}, "measured": ["The measured static permittivity is 45, by microwave dielectric resonance, on a ceramic of 97% density (Abdul Khalam et al., Materials Science and Engineering B, 2004).", "A static permittivity can change greatly with temperature where a phonon is soft."], "ground_state": {"method": "r²SCAN", "program": "dft", "energy_above_hull_meV_per_atom": 0, "magnetic_order": "none"}, "notes_on_the_results": {"notes": ["The k-mesh may be coarse for the vibrations. It wasn't refined further, since a small error in their forces would change the static permittivity by under 4%.", "Of the 43.3 that the ions add to the mean permittivity, 12.2 comes from the vibration at 84 cm⁻¹ (kinetic energy 50% O and 40% Ba), 7.15 from that at 161 cm⁻¹ (52% O and 42% La) and 6.18 from that at 141 cm⁻¹ (58% La and 35% O). The polar vibrations' mean frequency, weighted by what each adds and taken over inverse squares, is 118 cm⁻¹.", "The lowest optical vibration's kinetic energy is 64% O and 36% Ba, and the highest one's 100% O.", "The structure's symmetry forbids piezoelectricity."]}, "run_times": {"this_property": ["r²SCAN DFPT Γ-point phonons, permittivity and Born charges with their ground state (10 atoms, 60 k-points, 60-point k-mesh for the density and further k-points of its own for the field's response): 18 s on 16 vCPUs (AMD EPYC)."]}}